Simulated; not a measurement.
{"fragment": "Al(CH3)2Cl", "formula": "AlC2H6Cl", "covered_by": "Cl*, 10 in the cell, or 8.6 a nm²", "face": "Al₃Sc(111)", "about": "Part of a network of reactions for the thermal atomic layer deposition of Al3Sc on itself. The slab was cut from the crystal at rev-vdW-DF2's lattice (a = 4.094 Å), and is 7.3 Å thick, with its lowest 50% of atoms held and Al and Sc outermost. In rev-vdW-DF2 it had the lowest surface energy of 9 endings of 5 low-index faces that aren't polar, each in its smallest cell, at chemical potentials midway between those of the film's equilibria with its two neighbouring solids. In rev-vdW-DF2's tests of this slab with Cl, CO and an adatom, a finer k-mesh than the energies' moved an energy of adsorption by up to 0.03 eV (2.3%), a wider cell (where the site was the same) by 0.04 eV (2.8%), and more held layers by 0.11 eV (7.6%), where the percentages are of those energies' mean size.", "method": "Plane-wave PAW DFT in our DFT code. rev-vdW-DF2 made the structures and vibrations, from starts that learned potentials proposed, and r²SCAN+rVV10, optB88-vdW and RPBE are single points on those structures. optB88-vdW is close kin to rev-vdW-DF2, so their agreement shows little. RPBE has no dispersion, so it binds large fragments too weakly, to the slab and to each other. A star marks what is adsorbed. Energies are electronic, with no zero-point energy unless they say so. PET-MAD ran with D3 dispersion. The slab is Al48Sc16, with its lowest 32 atoms held, in a cell of 1.16 nm² by 27.5 Å, with a dipole correction. Its k-mesh is 2×2 shifted for structures and 3×3 shifted for energies, which are extrapolated from a Gaussian smearing of 0.2 eV. Each energy had a search for lower electronic states. rev-vdW-DF2's also tested for a magnet, and the other methods have spin only where it found one. In a bond or a structure the slab's atoms are marked (s) and the layer's (l), and z is from the slab's highest atom under the layer alone. Atoms count as bonded within 1.22 times the sum of their covalent radii plus 0.1 Å, and hollows of different stacking aren't told apart. Wavenumbers are with the slab held still, so by the reduced mass the stretch of a bond to one of its atoms is too low, by up to about half where that atom is much the lighter. The layer is held still too, so the stretch of a heavy atom's bond to one of its light atoms can be several times too low. The layer's copies are spectators, and whatever the equation names is added to them. Every structure has that same count, which stay whole on the slab but are arranged anew, and its energy is taken against the layer alone, as its own search arranged it, which needn't be the lowest way. What is added can squeeze the spectators into the rest of a small cell, which can cost more than on a wide face at this coverage. Only a metal atom that is added, bare or in a complex, may bond to spectators, and not if one of its ligands is their like. Any other bond to one counts as another species, and so as another step. Whether such a layer would form, or last at a process's temperature, isn't tested here.", "the_layer_alone_in_rev-vdW-DF2": {"copies_by_their_bonds": {"Cl to 1 Al and 1 Sc": 10}}, "known_errors": ["Against 9 binding energies of H, O and small molecules on Ru, Rh and Ir, derived from measurements, the mean absolute error was 0.33 eV (29% of the mean size) in rev-vdW-DF2, 0.49 (43%) in r²SCAN+rVV10, 0.33 (29%) in optB88-vdW and 0.29 (25%) in RPBE. In rev-vdW-DF2, all of them were too strong. RPBE's error is mostly that of NH₃ and two alkanes, which it binds too weakly or not at all. In rev-vdW-DF2, 7 differences between them of over 0.2 eV (0.61 on average) were 25% off, and 100% had the right sign. So rev-vdW-DF2 missed our pass mark (0.2 eV and 25%, with differences under 50% off and 85% right in sign). Trends between faces are barely tested. No measured case had a halogen, a precursor or a large ligand, or was on Mo or a compound.", "In all 26 whole reactions that were checked against tabulated enthalpies (of metal halides, carbonyls and RuO₄), all four methods put the way from the gaseous precursor to the film too far uphill, by a mean 1.6 to 1.9 eV a molecule (47% to 57% of the mean size). Their spread doesn't show this error, and how it's shared among the steps is unknown.", "That check is of clean faces. Among spectators only two values were checked, water's binding among O on Ru and CO's barrier to burning among O on Rh (with 0.44 of a layer, against the measured 0.5), and the mean absolute error was 0.18 eV (20% of the mean size) in rev-vdW-DF2, 0.33 (37%) in r²SCAN+rVV10, 0.18 (21%) in optB88-vdW and 0.27 (30%) in RPBE. These are too few for a pass.", "A lower arrangement may exist. A fragment that is no step's reactant has seldom had such a start.", "Of 161 random states and tops on covered faces, a search twice as long from another seed found one lower by over 0.1 eV for 29 (18%), by 1.12 eV at most, and only a higher one for 25. It found one for 1 of the 2 that had none.", "In 14 random cases with no spin in the narrower cells, VASP's r²SCAN+rVV10 gave the saddles' heights over their two ends within 0.008 eV of this program's on average (1.0% of their mean size), and 0.04 eV at worst."], "search": "The learned potential PET-MAD relaxed 56 starts, and then 48 changes to the lowest. The starts brought the free molecule down onto the layer or into a hole in it, or took its poses from the clean face, so a lower form may lie behind a barrier. Some were set aside, as it bonded to a spectator (47 starts). Another learned potential relaxed the lowest again. DFT relaxed 5 of the proposed structures.", "reaction": "Al(CH3)2Cl(g) → Al(CH3)2Cl*", "its_energy_eV": {"covered": {"rev-vdW-DF2": -0.38, "r²SCAN+rVV10": -0.4, "optB88-vdW": -0.52, "RPBE": 0.19, "range": "0.71 eV, 191% of their mean size (0.14 eV without RPBE)", "signs": "differ, but only by RPBE's"}, "clean": {"rev-vdW-DF2": -1.43, "r²SCAN+rVV10": -1.5, "optB88-vdW": -1.48, "RPBE": -0.59}}, "rise_from_the_clean_face_eV": {"rev-vdW-DF2": 1.05, "r²SCAN+rVV10": 1.1, "optB88-vdW": 0.96, "RPBE": 0.78, "range": "0.32 eV, 33% of their mean size (0.14 eV without RPBE)", "signs": "agree"}, "in_rev-vdW-DF2": {"bonded": "it lies clear of the slab", "bonded_on_the_clean_face": "Al to 2 Al and 1 Sc; Cl to 1 Sc", "bonds_to_the_slab_Å": "none, and the nearest contact is 4.74 Å", "own_bonds_Å": {"Al1–C2": 1.95, "Al1–C6": 1.95, "Al1–Cl10": 2.13}, "bader_charge_e": 0.01, "bader_charges_e": {"Al1": 2.26, "C2": -0.74, "C6": -0.74, "Cl10": -0.82}, "work_function_eV": {"the_layer_alone": 5.17, "with_it": 5.23}, "wavenumbers_cm-1": "20 25 33 47 63 81 92 96 161 163 178 428 566 584 625 676 703 729 1184 1186 1394 1395 1399 1404 2932 2933 2998 3001 3021 3023", "to_the_nearest_spectators_Å": ["H7–Cl(l) 3.12", "H3–Cl(l) 3.21", "Al1–Cl(l) 3.62"], "structure_Å": "Al1 0.00 0.00 4.93; C2 0.88 1.74 5.03; H3 0.28 2.53 4.57; H4 1.87 1.73 4.56; H5 1.03 2.01 6.09; C6 0.85 -1.75 4.98; H7 0.34 -2.47 4.32; H8 0.80 -2.17 6.00; H9 1.91 -1.72 4.69; Cl10 -2.13 0.00 4.98; Cl(l) 1.87 -3.49 1.80; Cl(l) 1.48 3.47 1.75; Cl(l) 1.77 -0.08 1.77"}, "notes": ["Al(CH3)2Cl* is bound differently on the clean face (Al to 2 Al and 1 Sc; Cl to 1 Sc), so the two faces' values are of unlike states."], "doubts": ["Some of these results are doubtful; see the notes after them."], "notes_on_the_results": {"doubts": ["In rev-vdW-DF2 2 of 5 starts of Al(CH3)2Cl* didn't stay as they were. The lowest of those bonded to a spectator, or changed or pushed off one, 0.06 eV below the given state, which may be short-lived.", "In rev-vdW-DF2 2 of 5 starts of Al(CH3)2Cl* on the clean face didn't stay as they were. The lowest of those became Al(CH3)2* + Cl*, 0.12 eV below the given state, which may be short-lived."]}, "run_times": ["a search for a fragment's layers with the learned potential PET-MAD (80 atoms): 886 s on 16 vCPUs (AMD EPYC).", "anneals by molecular dynamics, and relaxations with a learned potential, and not DFT (74 atoms): 28 s on one shared H100.", "relaxations with a learned potential, and not DFT, 2 runs (74 to 84 atoms): 1 to 2 s each on one shared H100.", "rev-vdW-DF2 relaxation of a slab in our DFT code, 9 runs (74 to 84 atoms): 23 to 555 s each on 16 vCPUs (AMD EPYC, Intel Xeon).", "rev-vdW-DF2 single point on a slab in our DFT code, with a search for lower electronic states, 4 runs (74 to 84 atoms): 20 to 293 s each on 16 vCPUs (AMD EPYC, Intel Xeon).", "a search for a fragment's poses with the learned potential PET-MAD (74 atoms): 777 s on 16 vCPUs (AMD EPYC).", "a search for a fragment's poses among spectators with the learned potential PET-MAD (84 atoms): 405 s on 16 vCPUs (Intel Xeon).", "r²SCAN+rVV10 single point on a slab in our DFT code, with a search for lower electronic states, 2 runs (74 to 84 atoms): 126 to 131 s each on 16 vCPUs (AMD EPYC, Intel Xeon).", "optB88-vdW single point on a slab in our DFT code, with a search for lower electronic states, 2 runs (74 to 84 atoms): 42 to 54 s each on 16 vCPUs (AMD EPYC, Intel Xeon).", "RPBE single point on a slab in our DFT code, with a search for lower electronic states, 2 runs (74 to 84 atoms): 27 to 38 s each on 16 vCPUs (Intel Xeon).", "rev-vdW-DF2 force constants of an adsorbate by finite differences in our DFT code, 2 runs (84 atoms): 407 to 468 s each on 16 vCPUs (Intel Xeon)."]}